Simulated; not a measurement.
{"formula": "Zr4CoAu", "space_group": "P4/mcc", "property": "orbital make-up of the electronic states", "method": {"name": "r²SCAN, with Löwdin's projections of the states", "program": "our DFT code", "known_error": "In our tests on 61 crystals, our DFT code and VASP agreed within 0.05 eV on a centre and 1 point on a share nine times in ten, but another choice of orbitals often changes a share by 10 to 60% of itself, and typically moves a centre by 0.1 eV, or by 0.3 for an early metal's d and 0.7 for a metal's p."}, "notes": ["Our DFT code projects the states on free atoms' orbitals, made orthogonal by Löwdin's method, and our own script averages over energy, so counts and shares are approximate.", "A shell's centre is the mean energy of the middle 80% of its filled states, over all its element's atoms, and its marks are the means around their 10% and 90% points. Its count includes its share of the bonds, so a formally empty shell has one too.", "Energies are from the Fermi level, and states are counted down to −12 eV, or −17 for Zr 4d. A shell may have gaps between its marks, so its centre is a mean and needn't be a level. Weight in a distant band can pull a mark far out, and the centre too.", "Densities of states are of both spins, and are converged to about 5%, except beside narrow peaks and in dips. Those at the Fermi level are averaged over about 0.1 eV, so beside a steep edge they take in its tail.", "The rest of the states lies in shells that aren't named, such as most elements' outer s, or in no orbital, as between the atoms. Most metals' empty p shells aren't projected on, so their neighbours' counts and shares take in part of that weight.", "These states are calculated without spin–orbit coupling, which would split Au 5d.", "The remaining notes are on the crystal's structure and ground state.", "r²SCAN puts the magnetic metals Cr, Fe and Co too low in energy beside many of their compounds, so one that has been made can seem unstable, most of all where that element is among its competing phases."], "structure": {"cell": {"a": 6.566, "c": 5.514}, "sites": [["Zr", "8m", 0.148, 0.3205, 0], ["Co", "2a", 0, 0, 0.25], ["Au", "2c", 0.5, 0.5, 0.25]], "relaxed_in": "r²SCAN", "starting_structure": "a calculated one from the Alexandria database"}, "values": {"filled_shells": {"Zr 4d": {"electrons_per_atom": 3.1, "centre_eV": -1.51, "lower_mark_eV": -4.1, "upper_mark_eV": -0.3}, "Co 3d": {"electrons_per_atom": 7.9, "centre_eV": -2.05, "lower_mark_eV": -2.8, "upper_mark_eV": -0.9}, "Au 5d": {"electrons_per_atom": 9.5, "centre_eV": -5.63, "lower_mark_eV": -6.6, "upper_mark_eV": -4.2}}, "states_at_the_fermi_level_per_eV_per_atom": 0.97, "mean_states_per_eV_per_atom_in_ranges_from_the_fermi_level": {"−1.5 to 0 eV": 1.13, "−0.3 to 0 eV": 1.06, "0 to 0.3 eV": 1.2, "0 to 1.5 eV": 1.04}, "shares_at_the_fermi_level_percent": {"Zr 4d": 69, "Co 3d": 12, "Au 5d": 2, "the rest": 17}, "states_at_the_fermi_level_per_eV_per_atom_of_its_element": {"Zr 4d": 1.01, "Co 3d": 0.7, "Au 5d": 0.09}}, "ground_state": {"method": "r²SCAN", "program": "our DFT code", "energy_above_hull_meV_per_atom": 67, "magnetic_order": "none"}, "notes_on_the_results": {"notes": ["Within 1.5 eV of the Fermi level the density of states, per eV and atom and averaged over about 0.1 eV, is highest (1.75) at −0.65 eV. It stays above half of that from −0.97 to +1.33 eV. Within 1.5 eV of the Fermi level it is lowest (0.67) at +1.45 eV."]}, "run_times": {"this_property": ["Our DFT code, r²SCAN single point with density of states (12 atoms, 252 k-points, 1,200-point k-mesh for the density of states): 25 s on 16 vCPUs (AMD EPYC)."]}}